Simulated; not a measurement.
{"formula": "AlGeO3", "space_group": "P-31m", "property": "point defect", "of": {"defect": "C on O's site"}, "method": {"name": "r²SCAN supercell at one k-point, searched from several starting structures in PBEsol, relaxed in VASP, given its energies by single points in our DFT code, corrected for its size, and set against HSE06's band edges", "program": "VASP 6.6.1 for the supercells' structures, with our DFT code for their energies, our DFT code for the band edges and the permittivity, and pydefect 0.10.1 for the correction", "known_error": "Twenty-four acceptors' levels were 0.26 eV from measured ones on average, and mostly too deep; formation energies were 0.5 eV off for Schottky and Frenkel pairs, nearly all in halides, and a like calculation of neutral oxygen vacancies was 0.8 eV off. All those tests but the oxygen vacancies' had VASP's energies for the supercells, and not our DFT code's. The cells weren't relaxed again in our DFT code, which would usually change the energies only slightly. A capture's relaxation and emission peak are more sensitive to that."}, "notes": ["Charges from +4 to −2 were calculated, in a supercell of 80 atoms whose images lie 9.6 Å apart. There, at one mean-value k-point, away from Γ, VASP relaxed 25 defect structures with PBEsol, and then, with r²SCAN, the best at each charge that the defect held. A relaxation stops, often at its first step in the second functional, once it is predicted to gain under 4 meV more in the first or 8 meV in the second, and that gain is counted. One that runs out of steps may have up to 50 meV left. The size correction (after Kumagai and Oba) uses a static permittivity of 6.8 to 9.9 by axis.", "O₂ is taken as no richer than at 1000 K and 1 bar, and all else is at 0 K.", "The remaining notes are on the crystal's structure and ground state.", "The gap in r²SCAN is typically 20 to 30% too narrow, by our tests."], "caution": "Some of these results are doubtful; see the notes after them.", "structure": {"cell": {"a": 4.822, "c": 5.785}, "sites": [["Al", "2c", "1/3", "2/3", 0], ["Ge", "2e", 0, 0, 0.2916], ["O", "6k", 0.3446, 0, 0.1798]], "relaxed_in": "r²SCAN", "starting_structure": "a calculated one from the Open Quantum Materials Database"}, "values": {"host_band_gap_eV": 5.04, "stable_charges": [4, 2, 1, 0, -1, -2], "transition_levels": [{"charges": "+4/+2", "above_valence_band_eV": 0.13, "below_conduction_band_eV": 4.91}, {"charges": "+2/+1", "above_valence_band_eV": 1.24, "below_conduction_band_eV": 3.79}, {"charges": "+1/0", "above_valence_band_eV": 1.52, "below_conduction_band_eV": 3.52}, {"charges": "0/-1", "above_valence_band_eV": 3.14, "below_conduction_band_eV": 1.89}, {"charges": "-1/-2", "above_valence_band_eV": 4.07, "below_conduction_band_eV": 0.97}], "formation_energy_with_fermi_level_at_valence_band_top_eV": {"+4": 2.44, "+3": 2.88, "+2": 2.7, "+1": 3.95, "0": 5.46, "-1": 8.61, "-2": 12.67}, "formation_energy_with_fermi_level_in_mid_gap_eV": 5.46, "growth_for_these_energies": {"favours_the_defect": "most", "chemical_potentials_from_elements_at_0_K_eV": {"C": 0.0, "O": -2.73}, "in_equilibrium_with": ["the phases into which the crystal would decompose, in its place", "elemental C", "elemental Ge", "solid GeO₂ from the Materials Project"]}, "unpaired_electrons": {"+4": 0, "+2": 0, "+1": 1, "0": 2, "-1": 1, "-2": 0}}, "ground_state": {"method": "r²SCAN", "program": "our DFT code", "energy_above_hull_meV_per_atom": 19, "magnetic_order": "none"}, "notes_on_the_results": {"notes": ["Aligned by the mean electrostatic potential, HSE06's valence-band top lies 0.61 eV below r²SCAN's, and its conduction-band bottom 0.30 eV above r²SCAN's, whose gap is 4.13 eV with the supercell's settings. Unless it is said below, a deep level stays put while those edges move, so its depth changes by that edge's shift.", "The formation energies and levels are from single points in our DFT code with r²SCAN, at the same k-point, on the structures that VASP relaxed: the perfect cell's and the defect's at charges of +4, +3, +2, +1, 0, −1 and −2. The elements' energies are our DFT code's too, as the chemical potentials are. The structures, the spins, the orbitals that decide which states count and the relaxation that follows a capture are VASP's. So are r²SCAN's own gap and band edges above.", "The level (+4/+2) takes more than one electron at once (negative U), and there the charge +3 lies 0.30 eV higher.", "At a charge of −2, it has 2 Ge at 1.84 to 1.90 Å and 2 Al at 2.00 Å, where O had 1 Ge at 1.78 Å and 2 Al at 1.89 Å, and lies 0.3 Å off the site, and one Ge atom has moved 1.1 Å towards the defect's site. At a charge of −1, with one unpaired electron and 71% of the atoms' spin on one C, it has 1 Ge at 1.81 Å and 2 Al at 1.93 Å, where O had 1 Ge at 1.78 Å and 2 Al at 1.89 Å. At a charge of 0, with two unpaired electrons and 73% of the atoms' spin on one C, it has 1 Ge at 1.87 Å and 2 Al at 2.06 Å, where O had 1 Ge at 1.78 Å and 2 Al at 1.89 Å. At a charge of +1, with one unpaired electron and 66% of the atoms' spin on one C, it has 1 O at 1.53 Å, 1 Ge at 1.90 Å and 1 Al at 1.96 Å, where O had 1 Ge at 1.78 Å and 2 Al at 1.89 Å (of which 1 Al is now 2.10 Å away), and lies 0.6 Å off the site. At a charge of +2, it has 2 O at 1.49 Å and 1 Ge at 1.95 Å, where O had 1 Ge at 1.78 Å and 2 Al at 1.89 Å (of which 2 Al are now 2.10 Å away), and lies 1.0 Å off the site.", "These energies put the crystal 19 meV per atom above its competing phases of other formulas, which is within the functional's error, so it is taken as level with them, which narrows the chemical potentials' range or fixes them.", "At a charge of +4 at least one starting structure didn't settle, or rearranged the whole cell, and is left out. That near the valence-band top, and at so high a charge, (+4/+2) may not lie in the gap at all, given the error of the correction for the cell's size.", "The size correction reaches 4.1 eV, so the energy at a charge of +4 and +3 is less sure. The level (+4/+2) lies inside r²SCAN's own valence band, and would leave the gap if it moved with that edge to HSE06's. Its structure at a charge of +4 isn't described here, and may differ by bonds that are broken or made. Each charge's spin was chosen at a k-point that splits degenerate levels, and in PBEsol unless another came close there, so a higher one may be the true one. Only the nearest neighbours are listed, so longer bonds may be left out. HSE06 often makes so wide a gap too narrow, by a few tenths of an eV or, in the widest, by over 2 eV, so levels may lie further from one edge or both than is given, and one just inside the true gap may be missed. The edges' error also passes into the formation energies of charged states, and of those with a shallow or localised carrier.", "With two or more holes, this defect may have a lower structure than the search found, since the atoms around it can then bond or move in more ways than were tried. So the values that this is likeliest to change aren't given, and the others are for the structures that were found."]}, "run_times": {"this_property": ["Our DFT code, r²SCAN single point, 9 runs: from 8 s (10 atoms, 81 k-points) to 57 s (80 atoms, 1 k-point, spin-polarised, charged cell) on 4 vCPUs, summing to 5.0 min.", "Our DFT code, HSE06 single point with band energies (10 atoms, 4×4×4 k-mesh, bands at 1 k-point): 8 s on 16 vCPUs (AMD EPYC).", "Our DFT code, r²SCAN single point with band energies (10 atoms, 180 k-points, bands at 4 k-points): 6 s on 4 vCPUs (Intel Xeon 6975P-C).", "Our DFT code, r²SCAN DFPT Γ-point phonons, permittivity and Born charges with their ground state (10 atoms, 81 k-points, further k-points of its own for the field's response): 22 s on 4 vCPUs (AMD EPYC 9R45).", "pydefect, finite-size charge corrections, 25 runs: 2 to 3 s each on 4 vCPUs (AMD EPYC), summing to 68 s.", "Its runs, timed or not, include those on the perfect crystal, and any on an element, but not those behind its hull of competing phases."]}}